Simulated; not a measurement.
{"formula": "CaRh4Si3", "space_group": "P4/mmm", "property": "relaxed structure and formation energy", "method": {"name": "r²SCAN", "program": "dft", "known_error": "On alloys and other crystals with few anions or none in our tests, it missed measured formation enthalpies by 0.05 eV per atom and volumes by 1.5% on average. Its competing phases and elements may have used any of our builds. Put on one zero, their energies agreed within 0.13 meV per atom in nine of ten, but about one magnetic run in fifty ended in another state."}, "notes": ["A learned potential took the relaxation's first steps, and DFT finished it. No distortion of lower symmetry was looked for, except any that an order of spins or orbitals brings, so the crystal may be unstable against one.", "The hull is built from a list of measured and predicted phases of these elements, in the same method. Most of those were relaxed by a learned potential and then loosely by DFT, which in a few left the potential's cell as it was.", "In our tests the cohesive energies of 22 transition metals missed by 0.4 eV per atom on average, and a compound carries its elements' errors in proportion.", "The states at the Fermi level are averaged over about 0.1 eV.", "A label such as Si1 counts that element's sites, in the structure's order.", "The formation energy is relative to fcc Ca, fcc Rh and diamond Si.", "Our list of phases has no other structure of this formula, so none was compared."], "structure": {"cell": {"a": 4.025, "c": 7.77}, "sites": [["Ca", "1a", 0, 0, 0], ["Rh", "4i", 0, 0.5, 0.3185], ["Si", "1b", 0, 0, 0.5], ["Si", "2h", 0.5, 0.5, 0.1658]], "relaxed_in": "r²SCAN", "before_relaxation": {"source": "a calculated one from the Alexandria database", "space_group": "P4/mmm", "cell": {"a": 4.053, "c": 7.812}, "sites": [["Ca", "1a", 0, 0, 0], ["Rh", "4i", 0, 0.5, 0.3176], ["Si", "1b", 0, 0, 0.5], ["Si", "2h", 0.5, 0.5, 0.1625]]}}, "values": {"formation_energy_eV_per_atom": -0.948, "energy_above_hull_meV_per_atom": 39, "cohesive_energy_eV_per_atom": 5.68, "band_gap_eV": 0.0, "states_at_fermi_level_per_eV_per_atom": 0.34, "unenhanced_sommerfeld_coefficient_mJ_per_K2_per_mol_of_atoms": 0.79, "density_g_per_cm3": 7.07, "volume_Å3_per_atom": 15.74, "magnetic_order": "none", "dimensions_of_bonding": 3, "is_polar": false, "nearest_neighbours_Å": {"Rh–Si": 2.34, "Ca–Si": 3.12}, "neighbours": {"Ca": "8 Si at 3.12 Å and 8 Rh at 3.19 Å", "Rh": "4 Si (2 at 2.34 and 2 at 2.46 Å), 5 Rh (1 at 2.82 and 4 at 2.85 Å) and 2 Ca at 3.19 Å", "Si1": "8 Rh at 2.46 Å [cube]", "Si2": "4 Rh at 2.34 Å, 1 Si at 2.58 Å and 4 Ca at 3.12 Å"}, "lowest_mixture_of_other_formulas": [{"formula": "CaRh6Si4", "space_group": "P-6m2", "share_of_atoms": 0.688, "formation_energy_eV_per_atom": -0.959, "structure_is_from": "OQMD"}, {"formula": "CaRh2Si2", "space_group": "I4/mmm", "share_of_atoms": 0.312, "formation_energy_eV_per_atom": -1.046, "structure_is_from": "the Materials Project"}], "energy_above_that_mixture_meV_per_atom": 39}, "notes_on_the_results": {"notes": ["No lower state came from starting with parallel spins."]}, "run_times": {"relaxation_and_ground_state": ["The learned potential PET-MAD, first guess at the structure, which DFT may not use (8 atoms): 11 s on 4 vCPUs (AMD EPYC).", "r²SCAN single point, 5 runs (8 atoms): from 7 s (64 k-points, spin-polarised) to 16 s (720 k-points) on 4 vCPUs (AMD EPYC), summing to 52 s.", "r²SCAN relaxation (8 atoms, 294 k-points, 5 steps): 15 s on 4 vCPUs (AMD EPYC).", "r²SCAN relaxation (8 atoms, 720 k-points, 4 steps): 9 s on 16 vCPUs (AMD EPYC).", "r²SCAN single point with band energies (8 atoms, 384 k-points, bands at 160 k-points): 16 s on 4 vCPUs (AMD EPYC).", "Together these used 8.7 vCPU-minutes."]}}